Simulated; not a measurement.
{"formula": "K3TcO3", "space_group": "Cmcm", "property": "band gap", "method": {"name": "HSE06, without phonons or spin–orbit coupling", "program": "dft", "known_error": "In our one test on a magnet of a 4d or 5d metal HSE06's gap was about 2 eV wider than the measured one, and in 44 magnetic insulators of 3d metals it missed by 0.7 eV on average."}, "notes": ["Excitations within a partly filled d shell can absorb light far below this gap.", "Coordinates of k are in the reciprocal axes of the conventional cell.", "The remaining notes are on the crystal's structure and ground state.", "r²SCAN can choose the wrong magnetic order, or give one to a crystal that really has none."], "caution": "The crystal's structure or ground state is in some doubt; see the notes after the results.", "structure": {"cell": {"a": 9.07, "b": 11.252, "c": 5.582}, "sites": [["K", "4c", 0, 0.1062, 0.25], ["K", "8g", 0.2033, 0.3882, 0.25], ["Tc", "4c", 0, 0.7027, 0.25], ["O", "4c", 0, 0.8662, 0.25], ["O", "8g", 0.1784, 0.6263, 0.25]], "relaxed_in": "r²SCAN", "starting_structure": "a calculated one from the Alexandria database"}, "values": {"band_gap_eV": 3.15, "gap_type": "indirect", "valence_top_at": "zone-boundary point k = (0.5, 0.5, 0)", "conduction_bottom_at": "zone-boundary point k = (0, 1, 0.5)", "least_direct_gap_eV": 3.21, "least_direct_gap_at": "zone-boundary point k = (0, 1, 0.5)"}, "ground_state": {"method": "r²SCAN", "program": "dft", "energy_above_hull_meV_per_atom": 0, "band_gap_eV": 1.81, "magnetic_order": "antiferromagnetic"}, "notes_on_the_results": {"notes": ["The remaining notes are on the crystal's structure and ground state.", "The crystal's relaxation began in space group P2_1/m with 14 atoms in the primitive cell, and ended within 0.03 Å of the higher symmetry of space group Cmcm.", "Learned potentials relaxed some other structures of this formula and put them higher, and DFT didn't calculate them, so one may still be lower."]}, "run_times": {"this_property": ["HSE06 single point with band energies (14 atoms, 24 k-points, bands at 6 k-points, spin-polarised): 34 s on 16 vCPUs (AMD EPYC)."]}}